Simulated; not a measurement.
{"case": "La in place of Ti at the interface of C54-TiSi₂(111) on Si(001)", "method": "The results below are calculated by density functional theory, and not measured. Each follows the name of its functional. The learned potential PET-MAD relaxed 248 starting structures. From its lowest, undistorted sites and displacements of the best, r²SCAN in our DFT code (PAW, 500 eV, Gaussian smearing of 0.1 eV) relaxed 22 to 0.02 eV/Å on a shifted 3×2 k-mesh, and gave the listed sites' values on 6×4. The slab has a dipole correction. Its two ends are held, at the distance that PET-MAD's relaxation or else the clean cell gave, unless r²SCAN's stress across it was over 0.3 GPa and so reset that. HSE06, also in our DFT code, ran on the whole cell at r²SCAN's structures. Its value is its difference from r²SCAN on 3×2, added to r²SCAN's. Taking that on 2×1 instead moves the energies and shifts that are given by up to 0.04 eV. For 3 of HSE06's sites our DFT code warned that a state with a gap or unpaired electrons might lie lower, which wasn't pursued. Band edges are the bulk crystal's in the same functional, placed in the cell by the potential at its atoms. For the lower density, only each region's lowest site, and any undistorted rival of a distorted one, were relaxed again by r²SCAN in a wider cell, with spin where they had it and values on 3×3. The meshes leave a change of under about 0.03 eV between the densities unresolved. A site has spin only where a moment is given. Nothing has spin–orbit coupling.", "check_against_measurements": "This method failed its check against measurements: r²SCAN missed 14 segregation and partition energies at silicides and germanides by 0.46 eV (root mean square), against 0.28 eV for guessing zero, though nearly all of those rest on one study each and about half weren't at equilibrium. Its shifts at the lowest site missed 22 measured changes in the effective barrier, mostly at unknown densities of dopant, by 0.26 eV, against 0.29 eV for guessing no change, and had the right sign for only 11 of the 15 that were 0.1 eV or more. No measurement tested the segregation energy from the semiconductor's interior, which site is lowest, the barriers themselves, or any value in HSE06 or at the lower density.", "numerical_checks": "In 24 cases at contacts, r²SCAN single points in VASP came within 0.08 eV of our DFT code's for one segregation energy each and any shift, and a finer k-mesh moved those by up to 0.04 eV. A longer search found no lower site for that energy but for a form of Se in Si that only a dense sheet can take. A slab thinner by a fifth moved four dopants' energies at one contact by up to 0.07 eV from the semiconductor's interior and 0.13 eV from the metal's.", "limits": "This is one ordered interface at 0 K, with one dopant atom in each cell. It has no steps, dislocations, vacancies, clusters or second phases, which can dominate a real sample, and nothing tests whether so much of the dopant would dissolve.", "interface": "Calculated figures here are r²SCAN's, unless another method is named. C54-TiSi₂ (space group Fddd, with a = 8.23, b = 4.78 and c = 8.52 Å before straining) is laid with its (111) face on Si(001), and its [1 0 −1] direction along the semiconductor's [1 1 0]. The semiconductor has r²SCAN's own lattice, and the contact is strained to fit it, by −2.5% along that direction and +1.2% across it, with a shear strain of 1.3%. That leaves it under a mean compression of 1.7 GPa, which a relaxed film lacks. That stress raises a dopant's energy inside the contact by about 0.05 eV for each 5 Å³ that it adds, and does the opposite for one that shrinks the crystal. This orientation was picked because it fits a small cell, and needn't be the one in which a real film grows. The Si ends in a plane of 6 Si, with 2 bonds between those atoms. The next plane has 1 Si, and the one over it 4 Ti and 3 Si. At the interface, 1 Si lies off the contact's own sites, and is counted with it. The bonds from the semiconductor to the contact, up to 1.2 times the sum of the covalent radii, are 19 Si–Ti of 2.52 to 3.12 Å and 5 Si–Si of 2.36 to 2.57 Å. The slab has 30 Å of the semiconductor under 16 Å of the contact. The contact's far face is held on the strained crystal's sites, and is bare. Hydrogen closes every bond of the semiconductor's far face. The learned potential PET-MAD searched over where each crystal ends and how the two lie, with single atoms of Ti and Si added or removed, and r²SCAN relaxed 10 of its lowest structures. The lowest of those was taken. Short anneals with that potential then found no lower arrangement of the same atoms. The search may have missed a lower structure, and kept only abrupt ones, so any mixing or further reaction of the two crystals is left out. The structure wasn't compared with a measured one.", "definitions": "The segregation energy is that of the cell with La on the lowest site found at the interface, less that with it on the lowest found in one side's interior, both in place of Ti. It is negative where the dopant prefers the interface, which reaches from about 4.0 Å under the boundary to 3.9 Å over it. The boundary is the height at which Si, below, meets C54-TiSi₂. The energies in sites count from that lowest site at the interface. Every cell is neutral and has one dopant, so in an interior too the dopants form a sheet. Its carriers can pass to the other side, 1 to 2 nm away, so that reference isn't a bulk crystal's at a set Fermi level. The shift is the doped cell's barrier for electrons less the clean cell's, from the electrostatic potential at the deep atoms of each side, so that it includes any band bending in the first 1 to 2 nm. The barrier for holes changes by as much the other way. A barrier lies between the Fermi level and a band edge of bulk Si, and is negative where the Fermi level is in that band. La was also tried in place of Si or as an interstitial, with DFT only where the potential put that near the lowest. Sites that replace different atoms are compared at the chemical potentials that the crystals Si and TiSi₂ set.", "warnings": ["Some of these results are doubtful; see the notes after them."], "dopant_density_in_1e14_per_cm2": 1.12, "segregation_energy_eV": {"from the interior of C54-TiSi₂": {"r2SCAN": -4.57, "HSE06": -4.63}}, "electron_barrier_shift_eV": {"r2SCAN": -0.08, "HSE06": -0.1}, "lowest_site_at_the_interface": {"relaxed_in": "r2SCAN", "place": "the second atomic layer of C54-TiSi₂", "sort": "in place of Ti", "height_over_the_boundary_A": 0.0, "neighbours": "13 Si at 2.91 to 4.04 Å and 3 Ti at 3.11 to 4.05 Å", "replaces_atom": 181, "moved_off_that_site_A": 1.3, "largest_move_of_another_atom_A": 1.6}, "barriers_eV": {"r2SCAN": {"clean": {"for electrons": 0.34, "for holes": 0.44}, "doped": {"for electrons": 0.26, "for holes": 0.52}}, "HSE06": {"clean": {"for electrons": 0.49, "for holes": 0.66}, "doped": {"for electrons": 0.39, "for holes": 0.76}}}, "at_a_lower_density_in_r2SCAN": {"dopant_density_in_1e14_per_cm2": 0.56, "segregation_energy_eV": {"from the interior of C54-TiSi₂": -4.09}, "electron_barrier_shift_eV": -0.04, "neighbours_at_the_interface": "13 Si at 2.87 to 3.72 Å and 3 Ti at 3.08 to 3.79 Å"}, "over_all_sorts_of_site_in_r2SCAN": {"lowest_sort": {"at the interface": "in place of Ti", "inside C54-TiSi₂": "in place of Si"}, "segregation_energy_eV": {"from the interior of C54-TiSi₂": -4.57}, "electron_barrier_shift_eV": -0.08}, "sites": [{"relaxed_in": "r2SCAN", "place": "the second atomic layer of C54-TiSi₂", "sort": "in place of Ti", "height_over_the_boundary_A": 0.0, "neighbours": "13 Si at 2.91 to 4.04 Å and 3 Ti at 3.11 to 4.05 Å", "replaces_atom": 181, "moved_off_that_site_A": 1.3, "largest_move_of_another_atom_A": 1.6, "counts_as_the_interface": true, "energy_eV": {"r2SCAN": 0.0, "HSE06": 0.0}, "electron_barrier_shift_eV": {"r2SCAN": -0.08, "HSE06": -0.1}}, {"relaxed_in": "r2SCAN", "place": "the second atomic layer of C54-TiSi₂", "sort": "in place of Ti", "height_over_the_boundary_A": 0.2, "neighbours": "13 Si at 2.95 to 3.61 Å and 3 Ti at 3.14 to 4.03 Å", "replaces_atom": 181, "moved_off_that_site_A": 1.1, "largest_move_of_another_atom_A": 1.6, "counts_as_the_interface": true, "energy_eV": {"r2SCAN": 0.02, "HSE06": -0.01}, "electron_barrier_shift_eV": {"r2SCAN": -0.06, "HSE06": -0.07}}, {"relaxed_in": "r2SCAN", "place": "the second atomic layer of C54-TiSi₂", "sort": "in place of Ti", "height_over_the_boundary_A": 0.2, "neighbours": "13 Si at 2.94 to 3.68 Å and 3 Ti at 3.13 to 3.91 Å", "replaces_atom": 181, "moved_off_that_site_A": 0.9, "largest_move_of_another_atom_A": 1.1, "counts_as_the_interface": true, "energy_eV": {"r2SCAN": 0.28}, "electron_barrier_shift_eV": {"r2SCAN": -0.1}}, {"relaxed_in": "r2SCAN", "place": "the second atomic layer of C54-TiSi₂", "sort": "in place of Ti", "height_over_the_boundary_A": 0.3, "neighbours": "11 Si at 2.85 to 3.48 Å and 3 Ti at 3.15 to 3.69 Å", "replaces_atom": 171, "moved_off_that_site_A": 0.6, "largest_move_of_another_atom_A": 0.7, "counts_as_the_interface": true, "energy_eV": {"r2SCAN": 0.36}, "electron_barrier_shift_eV": {"r2SCAN": -0.04}}, {"relaxed_in": "r2SCAN", "place": "the interior of C54-TiSi₂", "sort": "in place of Si", "height_over_the_boundary_A": 8.2, "neighbours": "8 Ti at 2.57 to 4.12 Å and 9 Si at 2.87 to 3.42 Å", "replaces_atom": 244, "largest_move_of_another_atom_A": 0.7, "counts_as_the_interface": false, "energy_eV": {"r2SCAN": 4.57}}, {"relaxed_in": "r2SCAN", "place": "the interior of C54-TiSi₂", "sort": "in place of Ti", "height_over_the_boundary_A": 9.6, "neighbours": "10 Si at 2.71 to 3.10 Å and 4 Ti at 3.21 to 3.29 Å", "replaces_atom": 193, "counts_as_the_interface": false, "energy_eV": {"r2SCAN": 4.57, "HSE06": 4.63}}], "change_in_an_electrons_potential_energy": {"about": "In r²SCAN, with the dopant on that lowest site: the median over the other atoms in slices of 4 Å, against the deep atoms of Si.", "height_over_the_boundary_A": [-30, -26, -22, -18, -14, -10, -6, -2, 2, 6, 10, 14], "eV": [0.0, 0.0, 0.0, 0.0, 0.0, 0.0, -0.02, 0.03, 0.1, 0.08, 0.08, 0.08]}, "structures": {"about": "Cartesian positions in Å, both relaxed in r²SCAN. The doped one has the lowest site at the interface, and began from PET-MAD's relaxed structure. Atoms count from 1.", "cell": [[7.6993, 0.0, 0.0], [0.0, 11.5489, 0.0], [0.0, 0.0, 60.6625]], "boundary_z": 38.3, "held_atoms": [1, 2, 9, 10, 17, 18, 25, 26, 33, 34, 41, 42, 49, 50, 51, 52, 53, 54, 55, 56, 57, 58, 59, 60, 203, 204, 205, 206, 219, 220, 221, 222, 235, 236, 237, 238, 251, 252, 253, 254], "clean": ["Si 1.613 9.619 7.873", "Si 1.961 11.544 9.159", "Si 3.881 7.694 10.517", "Si 3.844 9.618 11.877", "Si 5.769 5.768 13.237", "Si 5.772 7.693 14.598", "Si 7.697 3.843 15.958", "Si 7.697 5.767 17.319", "Si 1.613 1.920 7.873", "Si 1.961 3.844 9.159", "Si 3.881 11.543 10.518", "Si 3.844 1.919 11.877", "Si 5.769 9.618 13.237", "Si 5.772 11.542 14.598", "Si 7.697 7.692 15.958", "Si 7.697 9.617 17.319", "Si 1.613 5.769 7.873", "Si 1.961 7.694 9.159", "Si 3.881 3.844 10.517", "Si 3.844 5.769 11.877", "Si 5.769 1.918 13.237", "Si 5.772 3.843 14.597", "Si 7.697 11.542 15.958", "Si 7.697 1.918 17.319", "Si 5.462 9.619 7.874", "Si 5.810 11.544 9.159", "Si 0.032 7.694 10.517", "Si 7.694 9.618 11.877", "Si 1.920 5.768 13.237", "Si 1.922 7.693 14.597", "Si 3.847 3.843 15.957", "Si 3.847 5.767 17.319", "Si 5.462 1.920 7.873", "Si 5.811 3.844 9.159", "Si 0.032 11.543 10.517", "Si 7.694 1.919 11.877", "Si 1.920 9.618 13.237", "Si 1.922 11.542 14.597", "Si 3.847 7.692 15.958", "Si 3.847 9.617 17.319", "Si 5.462 5.769 7.874", "Si 5.810 7.694 9.159", "Si 0.032 3.844 10.517", "Si 7.694 5.769 11.877", "Si 1.920 1.918 13.237", "Si 1.922 3.843 14.597", "Si 3.847 11.542 15.958", "Si 3.847 1.918 17.318", "H 0.140 9.620 7.670", "H 2.180 9.618 6.500", "H 0.139 1.919 7.671", "H 2.179 1.920 6.500", "H 0.139 5.769 7.670", "H 2.180 5.769 6.500", "H 6.028 9.619 6.500", "H 3.989 9.619 7.672", "H 3.989 1.919 7.672", "H 6.028 1.919 6.500", "H 6.028 5.769 6.500", "H 3.989 5.769 7.673", "Si 1.922 1.918 18.679", "Si 1.922 3.842 20.042", "Si 3.847 11.541 21.400", "Si 3.848 1.915 22.763", "Si 5.773 9.617 24.120", "Si 5.771 11.537 25.488", "Si 7.699 7.697 26.848", "Si 7.698 9.619 28.219", "Si 1.932 5.773 29.555", "Si 1.918 7.683 30.941", "Si 3.842 3.825 32.275", "Si 1.922 5.766 18.680", "Si 1.922 7.691 20.041", "Si 3.847 3.842 21.404", "Si 3.848 5.766 22.766", "Si 5.772 1.914 24.126", "Si 5.774 3.837 25.489", "Si 7.696 11.537 26.847", "Si 0.001 1.908 28.211", "Si 1.924 9.614 29.587", "Si 1.938 11.531 30.966", "Si 3.855 7.686 32.285", "Si 1.922 9.616 18.680", "Si 1.923 11.542 20.039", "Si 3.847 7.690 21.402", "Si 3.847 9.617 22.761", "Si 5.773 5.765 24.128", "Si 5.775 7.696 25.483", "Si 0.002 3.836 26.849", "Si 0.001 5.767 28.201", "Si 1.923 1.901 29.579", "Si 1.928 3.847 30.904", "Si 3.872 0.005 32.345", "Si 5.771 1.918 18.679", "Si 5.771 3.842 20.041", "Si 7.696 11.542 21.398", "Si 7.696 1.914 22.763", "Si 1.921 9.619 24.119", "Si 1.923 11.538 25.488", "Si 3.843 7.698 26.831", "Si 3.843 9.607 28.213", "Si 5.761 5.772 29.539", "Si 5.775 7.672 30.925", "Si 7.695 3.896 32.238", "Si 5.772 5.767 18.680", "Si 5.772 7.691 20.041", "Si 7.696 3.840 21.403", "Si 7.696 5.765 22.763", "Si 1.922 1.913 24.123", "Si 1.921 3.838 25.482", "Si 3.847 11.536 26.853", "Si 3.846 1.913 28.212", "Si 5.768 9.608 29.574", "Si 5.761 11.537 30.927", "Si 7.689 7.646 32.308", "Si 5.771 9.616 18.679", "Si 5.771 11.542 20.038", "Si 7.696 7.691 21.402", "Si 7.696 9.619 22.759", "Si 1.921 5.765 24.123", "Si 1.918 7.695 25.477", "Si 3.844 3.836 26.844", "Si 3.842 5.775 28.182", "Si 5.775 1.917 29.570", "Si 5.760 3.863 30.905", "Si 7.678 11.518 32.282", "Si 3.830 5.750 33.620", "Si 5.869 1.981 35.017", "Si 5.734 3.862 36.501", "Si 0.124 11.241 37.838", "Si 3.899 9.591 33.672", "Si 5.705 5.711 35.012", "Si 5.696 7.583 36.441", "Si 7.649 4.513 37.838", "Si 3.860 1.950 33.712", "Si 5.806 9.567 35.093", "Si 5.909 0.021 36.325", "Si 0.091 7.155 37.721", "Si 0.005 5.739 33.724", "Si 1.812 1.990 34.929", "Si 1.864 3.818 36.444", "Si 3.823 0.622 37.142", "Si 7.676 9.575 33.644", "Si 1.980 5.737 35.074", "Si 1.965 7.712 36.377", "Si 3.824 2.926 37.617", "Si 7.666 1.963 33.528", "Si 1.930 9.582 34.946", "Si 1.792 0.007 36.178", "Si 3.771 7.650 37.939", "Ti 1.725 3.331 39.183", "Ti 4.665 9.131 40.071", "Si 3.154 7.198 40.528", "Si 3.262 5.378 38.974", "Si 2.482 4.306 41.379", "Ti 2.464 0.499 42.938", "Ti 5.565 6.344 43.834", "Si 4.046 4.374 44.209", "Si 4.740 5.311 41.680", "Si 3.982 2.467 42.602", "Ti 5.539 0.287 39.170", "Ti 0.909 6.141 40.026", "Si 6.990 4.340 40.477", "Si 7.066 2.334 39.066", "Si 6.293 1.379 41.383", "Ti 6.310 9.157 42.975", "Ti 1.717 3.456 43.843", "Si 0.180 1.515 44.238", "Si 0.859 2.430 41.706", "Si 0.127 11.156 42.688", "Ti 1.539 9.011 39.182", "Ti 4.736 3.364 40.068", "Si 3.208 1.419 40.447", "Si 3.116 11.001 39.068", "Si 2.390 10.050 41.391", "Ti 2.454 6.279 42.959", "Ti 5.562 0.557 43.862", "Si 4.027 10.153 44.234", "Si 4.690 11.066 41.708", "Si 3.981 8.251 42.633", "Ti 5.570 6.324 39.160", "Ti 0.888 0.459 40.163", "Si 7.080 10.033 40.670", "Si 6.706 9.175 38.554", "Si 6.286 7.250 41.322", "Ti 6.304 3.389 42.945", "Ti 1.711 9.206 43.854", "Si 0.184 7.255 44.225", "Si 0.868 8.129 41.669", "Si 0.132 5.358 42.611", "Si 3.283 1.521 45.115", "Ti 3.290 9.270 46.703", "Ti 6.403 3.544 47.595", "Si 4.872 1.588 47.964", "Si 5.558 2.528 45.438", "Si 4.819 11.232 46.355", "Si 4.126 10.286 48.872", "Ti 4.119 6.479 50.450", "Ti 7.243 0.750 51.350", "Si 5.714 10.343 51.711", "Si 6.411 11.287 49.181", "Si 5.654 8.439 50.104", "Si 4.971 7.536 52.580", "Ti 4.974 3.731 54.163", "Si 7.246 8.537 52.907", "Si 6.501 5.692 53.809", "Si 7.137 10.178 45.141", "Ti 7.141 6.381 46.703", "Ti 2.553 0.657 47.596", "Si 1.024 10.248 47.968", "Si 1.709 11.179 45.443", "Si 0.969 8.343 46.348", "Si 0.275 7.399 48.870", "Ti 0.271 3.592 50.449", "Ti 3.393 9.412 51.350", "Si 1.865 7.455 51.710", "Si 2.560 8.399 49.181", "Si 1.805 5.549 50.106", "Si 1.121 4.649 52.580", "Ti 1.124 0.843 54.163", "Si 3.396 5.649 52.907", "Si 2.651 2.805 53.809", "Si 3.284 7.298 45.125", "Ti 3.294 3.498 46.695", "Ti 6.403 9.315 47.602", "Si 4.873 7.357 47.967", "Si 5.558 8.289 45.449", "Si 4.818 5.463 46.340", "Si 4.127 4.511 48.867", "Ti 4.120 0.705 50.452", "Ti 7.243 6.523 51.352", "Si 5.715 4.566 51.711", "Si 6.410 5.513 49.181", "Si 5.655 2.664 50.102", "Si 4.971 1.762 52.580", "Ti 4.974 9.505 54.163", "Si 7.246 2.762 52.907", "Si 6.501 11.466 53.809", "Si 7.133 4.417 45.113", "Ti 7.140 0.613 46.700", "Ti 2.555 6.428 47.599", "Si 1.020 4.477 47.970", "Si 1.712 5.407 45.443", "Si 0.973 2.573 46.355", "Si 0.277 1.624 48.869", "Ti 0.271 9.368 50.449", "Ti 3.395 3.637 51.348", "Si 1.866 1.680 51.710", "Si 2.560 2.625 49.179", "Si 1.805 11.325 50.103", "Si 1.121 10.423 52.580", "Ti 1.124 6.618 54.163", "Si 3.396 11.424 52.907", "Si 2.651 8.579 53.809"], "doped": ["Si 1.613 9.619 7.536", "Si 1.961 11.544 8.822", "Si 3.882 7.696 10.184", "Si 3.847 9.621 11.546", "Si 5.772 5.774 12.909", "Si 5.776 7.699 14.272", "Si 7.701 3.852 15.635", "Si 7.703 5.776 17.000", "Si 1.613 1.920 7.537", "Si 1.961 3.844 8.822", "Si 3.882 11.546 10.184", "Si 3.847 1.922 11.546", "Si 5.772 9.623 12.909", "Si 5.776 11.548 14.271", "Si 7.701 7.701 15.636", "Si 7.703 9.626 16.999", "Si 1.613 5.769 7.536", "Si 1.961 7.694 8.822", "Si 3.882 3.846 10.184", "Si 3.847 5.772 11.546", "Si 5.772 1.924 12.909", "Si 5.776 3.850 14.272", "Si 7.701 11.550 15.635", "Si 7.703 1.927 16.997", "Si 5.462 9.619 7.537", "Si 5.810 11.544 8.822", "Si 0.032 7.696 10.183", "Si 7.697 9.621 11.546", "Si 1.923 5.774 12.909", "Si 1.927 7.699 14.272", "Si 3.852 3.852 15.635", "Si 3.853 5.776 17.000", "Si 5.462 1.920 7.537", "Si 5.811 3.844 8.822", "Si 0.032 11.546 10.184", "Si 7.697 1.922 11.546", "Si 1.923 9.623 12.909", "Si 1.927 11.548 14.272", "Si 3.852 7.701 15.636", "Si 3.853 9.626 16.999", "Si 5.462 5.769 7.537", "Si 5.810 7.694 8.822", "Si 0.032 3.846 10.184", "Si 7.697 5.772 11.546", "Si 1.923 1.924 12.909", "Si 1.926 3.850 14.272", "Si 3.852 11.550 15.635", "Si 3.853 1.927 16.997", "H 0.140 9.620 7.333", "H 2.180 9.619 6.163", "H 0.139 1.919 7.334", "H 2.179 1.920 6.163", "H 0.139 5.769 7.333", "H 2.180 5.769 6.163", "H 6.028 9.619 6.163", "H 3.989 9.619 7.335", "H 3.989 1.920 7.335", "H 6.028 1.920 6.163", "H 6.028 5.769 6.164", "H 3.989 5.769 7.336", "Si 1.929 1.928 18.360", "Si 1.930 3.852 19.725", "Si 3.855 11.558 21.088", "Si 3.857 1.931 22.457", "Si 5.782 9.638 23.814", "Si 5.783 11.557 25.188", "Si 7.707 7.707 26.521", "Si 7.703 9.615 27.896", "Si 1.938 5.807 29.260", "Si 1.931 7.707 30.663", "Si 3.867 3.910 31.983", "Si 1.929 5.778 18.364", "Si 1.930 7.704 19.727", "Si 3.855 3.852 21.088", "Si 3.857 5.778 22.449", "Si 5.782 1.932 23.822", "Si 5.784 3.859 25.185", "Si 7.708 11.558 26.554", "Si 0.013 1.941 27.916", "Si 1.926 9.603 29.254", "Si 1.926 11.520 30.601", "Si 3.854 7.716 32.038", "Si 1.929 9.628 18.363", "Si 1.930 11.555 19.725", "Si 3.856 7.706 21.090", "Si 3.857 9.635 22.451", "Si 5.781 5.777 23.811", "Si 5.782 7.707 25.163", "Si 0.011 3.864 26.549", "Si 0.011 5.800 27.900", "Si 1.936 1.938 29.286", "Si 1.944 3.895 30.621", "Si 3.854 -0.034 31.940", "Si 5.779 1.929 18.360", "Si 5.780 3.852 19.726", "Si 7.705 11.558 21.088", "Si 7.707 1.930 22.458", "Si 1.933 9.639 23.815", "Si 1.936 11.557 25.192", "Si 3.861 7.712 26.525", "Si 3.864 9.618 27.910", "Si 5.784 5.814 29.259", "Si 5.790 7.703 30.676", "Si 7.718 3.929 31.976", "Si 5.779 5.778 18.364", "Si 5.780 7.704 19.727", "Si 7.706 3.852 21.090", "Si 7.707 5.778 22.451", "Si 1.933 1.932 23.824", "Si 1.935 3.860 25.185", "Si 3.862 11.557 26.560", "Si 3.864 1.939 27.922", "Si 5.792 9.613 29.276", "Si 5.798 11.545 30.618", "Si 7.718 7.688 32.057", "Si 5.779 9.628 18.363", "Si 5.780 11.555 19.725", "Si 7.705 7.706 21.091", "Si 7.707 9.635 22.451", "Si 1.934 5.779 23.813", "Si 1.935 7.710 25.166", "Si 3.860 3.862 26.552", "Si 3.861 5.802 27.897", "Si 5.793 1.949 29.288", "Si 5.790 3.908 30.623", "Si 7.721 11.532 31.987", "Si 3.840 5.803 33.426", "Si 5.767 1.856 34.496", "Si 5.599 3.692 35.885", "Si 0.040 12.303 37.378", "Si 3.873 9.652 33.396", "Si 5.773 5.804 34.787", "Si 5.766 7.746 36.232", "Si 7.642 3.113 36.932", "Si 3.826 1.916 33.216", "Si 5.795 9.628 34.792", "Si 5.836 0.074 36.039", "Si 0.110 7.759 37.601", "Si 0.051 5.776 33.473", "Si 1.938 2.012 34.596", "Si 2.054 3.792 36.191", "Si 3.831 0.662 37.054", "Si 7.717 9.622 33.404", "Si 1.976 5.801 34.898", "Si 2.022 7.796 36.221", "Si 3.953 2.972 37.609", "Si 7.729 1.972 33.241", "Si 1.950 9.650 34.762", "Si 1.862 0.125 35.952", "Si 3.839 7.696 37.793", "Ti 1.616 3.389 39.103", "Ti 4.672 9.164 39.973", "Si 3.154 7.243 40.584", "Si 3.070 5.517 38.911", "Si 2.430 4.289 41.349", "Ti 2.456 0.495 42.948", "Ti 5.555 6.348 43.810", "Si 4.044 4.358 44.185", "Si 4.712 5.272 41.701", "Si 3.966 2.457 42.558", "Ti 5.507 0.333 39.131", "Ti 0.919 6.243 40.126", "Si 7.110 4.270 40.634", "Si 6.915 2.436 39.101", "Si 6.253 1.362 41.374", "Ti 6.299 9.135 42.977", "Ti 1.706 3.435 43.831", "Si 0.172 1.492 44.221", "Si 0.850 2.370 41.650", "Si 0.118 11.145 42.655", "Ti 1.684 9.009 39.241", "Ti 4.656 3.348 40.112", "Si 3.075 1.441 40.373", "Si 3.103 11.036 38.994", "Si 2.404 10.078 41.382", "Ti 2.446 6.275 42.946", "Ti 5.546 0.557 43.838", "Si 4.021 10.160 44.234", "Si 4.686 11.040 41.686", "Si 3.978 8.250 42.655", "La 5.952 5.490 38.263", "Ti 0.775 0.363 39.988", "Si 7.019 9.948 40.714", "Si 7.025 9.896 38.465", "Si 6.254 7.184 41.208", "Ti 6.316 3.362 42.948", "Ti 1.703 9.222 43.854", "Si 0.176 7.272 44.243", "Si 0.850 8.152 41.707", "Si 0.110 5.390 42.660", "Si 3.276 1.528 45.105", "Ti 3.292 9.267 46.699", "Ti 6.397 3.541 47.590", "Si 4.870 1.587 47.963", "Si 5.550 2.520 45.429", "Si 4.815 11.237 46.348", "Si 4.123 10.286 48.868", "Ti 4.120 6.477 50.450", "Ti 7.242 0.749 51.349", "Si 5.712 10.342 51.710", "Si 6.408 11.288 49.178", "Si 5.652 8.438 50.100", "Si 4.971 7.536 52.580", "Ti 4.974 3.731 54.163", "Si 7.246 8.537 52.907", "Si 6.501 5.692 53.809", "Si 7.134 10.183 45.128", "Ti 7.140 6.380 46.700", "Ti 2.549 0.657 47.595", "Si 1.020 10.249 47.967", "Si 1.710 11.181 45.441", "Si 0.970 8.341 46.354", "Si 0.274 7.398 48.866", "Ti 0.269 3.595 50.448", "Ti 3.391 9.411 51.348", "Si 1.865 7.453 51.711", "Si 2.559 8.396 49.180", "Si 1.805 5.551 50.102", "Si 1.121 4.649 52.580", "Ti 1.124 0.843 54.163", "Si 3.396 5.649 52.907", "Si 2.651 2.805 53.809", "Si 3.280 7.292 45.117", "Ti 3.289 3.497 46.690", "Ti 6.399 9.316 47.599", "Si 4.871 7.354 47.964", "Si 5.552 8.289 45.444", "Si 4.813 5.459 46.323", "Si 4.124 4.513 48.862", "Ti 4.119 0.706 50.449", "Ti 7.241 6.523 51.348", "Si 5.713 4.566 51.709", "Si 6.408 5.509 49.176", "Si 5.652 2.664 50.100", "Si 4.971 1.762 52.580", "Ti 4.974 9.505 54.163", "Si 7.246 2.762 52.907", "Si 6.501 11.466 53.809", "Si 7.129 4.404 45.115", "Ti 7.139 0.610 46.699", "Ti 2.551 6.426 47.590", "Si 1.020 4.473 47.965", "Si 1.711 5.397 45.432", "Si 0.968 2.573 46.345", "Si 0.275 1.626 48.867", "Ti 0.270 9.367 50.448", "Ti 3.392 3.637 51.347", "Si 1.865 1.681 51.711", "Si 2.559 2.623 49.179", "Si 1.804 11.325 50.102", "Si 1.121 10.423 52.580", "Ti 1.124 6.618 54.163", "Si 3.396 11.424 52.907", "Si 2.651 8.579 53.809"]}, "notes_on_the_results": {"warnings": ["In r²SCAN the segregation energy from C54-TiSi₂ changes by +0.48 eV at the lower density, so the main value isn't a lone dopant's."]}, "run_times": ["r²SCAN relaxation in our DFT code, 35 runs (254 to 255 atoms): 347 to 1,294 s each on 16 vCPUs (AMD EPYC).", "search of the dopant's sites with the learned potential PET-MAD (254 atoms): 1,611 s on 16 vCPUs (Intel Xeon).", "r²SCAN single point in our DFT code, 11 runs (2 to 254 atoms): 3 to 870 s each on 16 vCPUs (AMD EPYC).", "r²SCAN single point in our DFT code, 9 runs (254 to 508 atoms): 438 to 995 s each on 32 vCPUs (AMD EPYC).", "HSE06 single point in our DFT code, 8 runs (254 atoms): 138 to 483 s each on 32 vCPUs (AMD EPYC).", "r²SCAN relaxation in our DFT code, 3 runs (508 atoms): 870 to 1,605 s each on 32 vCPUs (AMD EPYC).", "r²SCAN band edges of a bulk crystal in our DFT code, 2 runs (2 atoms): 5 s each on 16 vCPUs (AMD EPYC).", "HSE06 band edges of a bulk crystal in our DFT code (2 atoms): 7 s on 16 vCPUs (AMD EPYC)."]}